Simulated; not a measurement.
{"formula": "C10H20O4", "space_group": "P-1", "property": "band gap", "method": {"name": "HSE06, without phonons or spin–orbit coupling, but for the values that name the coupling", "program": "dft", "known_error": "In our tests on crystals of molecules or rare-gas atoms, HSE06's gap was 2 to 4.6 eV narrower than our G₀W₀'s and 3.8 narrower than one measured band gap, though 0.3 above one edge of absorption."}, "notes": ["HSE06's band edges were sought on its k-mesh, at points where the ground state's bands lie at or near their edges, and where its own levels pointed to a narrower gap. So a place that symmetry doesn't fix is usually taken from those bands, and is only rough.", "Coordinates of k are in the reciprocal axes of the conventional cell."], "values": {"band_gap_eV": 7.01, "gap_type": "indirect", "valence_top_at": "near k = (0.05, 0.37, −0.14)", "conduction_bottom_at": "Γ", "least_direct_gap_eV": 7.07, "least_direct_gap_at": "Γ", "band_gap_with_spin_orbit_eV": 7.01}, "structure": {"cell": {"a": 5.669, "b": 5.923, "c": 17.741, "alpha": 82.4, "beta": 86.65, "gamma": 61.44}, "sites": [["C", "2i", 0.0006, 0.065, 0.3729], ["C", "2i", 0.0338, 0.3079, 0.3663], ["C", "2i", 0.0789, 0.391, 0.1572], ["C", "2i", 0.1164, 0.6321, 0.1463], ["C", "2i", 0.1548, 0.1247, 0.8501], ["C", "2i", 0.1527, 0.3393, 0.2886], ["C", "2i", 0.2395, 0.4554, 0.6251], ["C", "2i", 0.2287, 0.2783, 0.4276], ["C", "2i", 0.2512, 0.641, 0.0697], ["C", "2i", 0.2942, 0.6063, 0.2118], ["H", "2i", 0.078, 0.9631, 0.5709], ["H", "2i", 0.0686, 0.5914, 0.8834], ["H", "2i", 0.1234, 0.9566, 0.8493], ["H", "2i", 0.1392, 0.9187, 0.6699], ["H", "2i", 0.1394, 0.6208, 0.0251], ["H", "2i", 0.1915, 0.8922, 0.3658], ["H", "2i", 0.1509, 0.2502, 0.4838], ["H", "2i", 0.2216, 0.2785, 0.6309], ["H", "2i", 0.2565, 0.1466, 0.7977], ["H", "2i", 0.2705, 0.2194, 0.1478], ["H", "2i", 0.2554, 0.45, 0.4244], ["H", "2i", 0.2764, 0.0049, 0.9584], ["H", "2i", 0.3213, 0.4772, 0.5689], ["H", "2i", 0.308, 0.7839, 0.2133], ["H", "2i", 0.3524, 0.17, 0.2819], ["H", "2i", 0.3819, 0.4358, 0.6676], ["H", "2i", 0.4257, 0.1106, 0.4219], ["H", "2i", 0.4096, 0.8759, 0.0725], ["H", "2i", 0.4556, 0.4776, 0.0709], ["H", "2i", 0.4985, 0.4459, 0.2062], ["O", "2i", 0.0201, 0.6423, 0.769], ["O", "2i", 0.1833, 0.5632, 0.2827], ["O", "2i", 0.2539, 0.8803, 0.0491], ["O", "2i", 0.3263, 0.0829, 0.9118]], "relaxed_in": "r²SCAN+rVV10", "starting_structure": "a measured one from the Crystallography Open Database"}, "ground_state": {"method": "r²SCAN+rVV10", "program": "dft", "energy_above_hull_meV_per_atom": 137, "band_gap_eV": 5.75, "magnetic_order": "none"}, "notes_on_the_results": {"notes": ["Spin–orbit coupling doesn't change the gap in r²SCAN on this structure, and so is taken not to change HSE06's.", "The remaining notes are on the crystal's structure and ground state.", "Its volume ends 8% smaller than in the measured structure from which it began. The calculation leaves out thermal and zero-point expansion."]}, "run_times": {"this_property": ["HSE06 single point with band energies (68 atoms, 16 k-points, bands at 5 k-points): 28 s on 32 vCPUs (Intel Xeon).", "r²SCAN single point, 2 runs (68 atoms): 17 s (24 k-points) and 25 s (84 k-points) on 16 vCPUs (Intel Xeon).", "r²SCAN single point with band energies, 2 runs (68 atoms, 24 k-points): 28 s (bands at 75 k-points) and 29 s (bands at 22 k-points) on 16 vCPUs (Intel Xeon).", "r²SCAN+SOC single point with band energies (68 atoms, 24 k-points, with a search for the band edges over many further k-points): 48 s on 16 vCPUs (Intel Xeon).", "Together these used 54 vCPU-minutes.", "Of these, the runs added for a study of the band edges with spin–orbit coupling (methods run: r²SCAN, r²SCAN+SOC) used 39 vCPU-minutes.", "A calculation may also rest on runs that weren't added for it."]}}